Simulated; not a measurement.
{"formula": "SiP2S6", "space_group": "R3", "property": "piezoelectric response", "method": {"name": "r²SCAN+rVV10, from the Berry phases and stresses of strained cells, the Born charges and the vibrations at Γ, at 0 K, with the response to a field in r²SCAN", "program": "dft", "known_error": "In our tests of r²SCAN on three crystals like wurtzite, d₃₃ was 2 to 20% from the measured one, and a soft crystal's coefficients, or those whose electrons' and atoms' parts largely cancel, can be much further off."}, "notes": ["The coefficients are the independent ones of one domain, in Voigt's notation, with x along a and y in the plane of a and b. e is for a held strain, and d for a free crystal. Both change sign in the inverted crystal.", "The remaining notes are on the crystal's structure and ground state.", "The gap in r²SCAN+rVV10 is typically 20 to 30% too narrow, by our tests."], "values": {"largest_longitudinal_e_C_per_m2": 0.26, "largest_longitudinal_d_pC_per_N": 3.8, "largest_shear_d_pC_per_N": 7.4, "size_of_hydrostatic_d_pC_per_N": 0.7, "largest_longitudinal_g_mV_m_per_N": 38.4, "largest_thickness_coupling_k2_percent": 0.5, "largest_shear_thickness_coupling_k2_percent": 1.3, "largest_clamped_film_e31f_C_per_m2": 0.32, "largest_harvesting_figure_GPa": 0.92, "e_C_per_m2": {"e11": 0.01, "e14": -0.01, "e15": 0.03, "e22": -0.26, "e31": -0.02, "e33": 0.04}, "d_pC_per_N": {"d11": 0.0, "d14": 0.6, "d15": 4.6, "d22": -2.9, "d31": -0.1, "d33": 1.0}, "elastic_constants_GPa": {"C11": 118, "C12": 28.9, "C13": 0.8, "C33": 36.8, "C44": 7.2, "C14": -0.8, "C15": 2.0}}, "structure": {"cell": {"a": 5.808, "c": 18.972}, "sites": [["Si", "3a", 0, 0, 0], ["P", "3a", 0, 0, 0.276], ["P", "3a", 0, 0, 0.3897], ["S", "9b", 0.0093, 0.3102, 0.0811], ["S", "9b", 0.0088, 0.6999, 0.9186]], "relaxed_in": "r²SCAN+rVV10", "starting_structure": "a calculated one from the Alexandria database"}, "ground_state": {"method": "r²SCAN+rVV10", "program": "dft", "energy_above_hull_meV_per_atom": 41, "magnetic_order": "none"}, "notes_on_the_results": {"notes": ["The longitudinal e is largest in size along (x, y, z) = (0.00, −1.00, 0.05), at +0.26 C/m². Of that, −0.11 comes from the electrons with the atoms held, and +0.37 from the atoms' shifts, to which the vibration at 307 cm⁻¹ (58% S and 38% Si, by kinetic energy) gives +0.35.", "A plate's most nearly longitudinal thickness vibration has a coupling k² of up to 0.5%, with the plate's normal along (x, y, z) = (0.00, −0.99, 0.11). Along it, the static permittivity with the cell held is 12.6, and the stiffness against stretching is 115 GPa. A shear thickness vibration's k² is up to 1.3%, with the normal along a. Its motion is along (x, y, z) = (0.00, 1.00, −0.02), with an e of 0.25 C/m² in size and a stiffness at zero field of 44.3 GPa. The static permittivity along that normal is 12.7.", "In a film that its substrate holds in the plane, the transverse coefficient e₃₁,f, which is the charge on its faces for a stretch in the plane, is up to 0.32 C/m² in size, with the film's normal along (x, y, z) = (0.00, −1.00, 0.05). With that normal, e₃₁,f is −0.32 C/m² for a stretch along (x, y, z) = (1.00, 0.00, 0.01), against −0.01 for one across that. Of the −0.32, +0.14 comes from the electrons with the atoms held, and −0.46 from the atoms' shifts, to which the vibration at 307 cm⁻¹ (58% S and 38% Si, by kinetic energy) gives −0.44. The harvesting figure e₃₁,f²/ε is up to 0.92 GPa, with the normal along (x, y, z) = (0.00, −0.99, 0.11), where the film's relative permittivity is 12.7.", "In size, the largest longitudinal d is 3.8 pC/N, along (x, y, z) = (0.00, −0.93, 0.37). The largest voltage coefficient g of a plate with electrodes on its faces, which is d over the free crystal's permittivity, both along its normal, is 38.4 mV m/N, along (x, y, z) = (0.00, −0.82, 0.57). The largest shear coefficient of any cut is 7.4 pC/N in size, with the field along a, and the shear in a plane that contains the field. The hydrostatic coefficient, which is the polarisation that an equal pressure on all sides gives, is 0.7 pC/N in size. For a field along the polar axis, in whichever sense gives the larger result, the least of the three principal strain coefficients is −0.1 pC/N. That is no further from zero than its error of 0.8 pC/N, so its sign isn't settled."]}, "run_times": {"this_property": ["r²SCAN+rVV10 finite-difference Γ-point phonons with their ground state (9 atoms, 98 k-points): 62 s on 16 vCPUs (Intel Xeon).", "r²SCAN DFPT permittivity and Born charges with their ground state (9 atoms, 98 k-points, further k-points of its own for the field's response): 17 s on 16 vCPUs (Intel Xeon).", "r²SCAN+rVV10 single point with Berry-phase polarisation, 3 runs (9 atoms, 5×5×5 k-mesh): 12 to 22 s each on 4 vCPUs (Intel Xeon), summing to 56 s.", "r²SCAN+rVV10 single point with Berry-phase polarisation, 2 runs (9 atoms, 5×5×5 k-mesh): 10 to 13 s each on 16 vCPUs (Intel Xeon).", "Together these used 31 vCPU-minutes."]}}